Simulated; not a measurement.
{"title": "Ligand's removal by a reducing agent's fragment, on bare Cu(111): first AlMe₂Cl monomer dissociates at its bond to Cl; and in this step the two parts join again and leave", "sort": "ligand's removal by a reducing agent's fragment", "process": "Steps of this sort occur in the reducing step of a metal's deposition. These molecules and this surface are one of many combinations that were calculated for comparison, and need not be a working process.", "equation": "Cl* + AlMe₂* → AlMe₂Cl", "notation": "A star marks what is bound to the surface. Me is methyl.", "surface": "bare Cu(111), carrying the product of AlMe₂Cl → AlMe₂* + Cl*. Its Al atom is bonded to three Cu of the face's own", "molecules": ["AlMe₂Cl, chlorodimethylaluminium (DMAC)"], "series": [{"series": "on several surfaces: first AlMe₂Cl monomer dissociates at its bond to Cl; and in this step the two parts join again and leave", "what_changes": "the surface", "here": "bare Cu(111)"}], "method": {"slab": "The slab was cut from the bulk crystal, with 4 atomic layers. The lowest 2 are held at the bulk's places. The cell has r²SCAN+rVV10's own lattice constants. For this record DFT relaxed all but the 32 held atoms of the slab's 74 (AlCu₆₄C₂H₆Cl), in a periodic cell of 10.07 by 10.07 Å at 120° (0.88 nm²) that is 22.5 Å high.", "dft": "Plane-wave PAW DFT in our DFT code, with a cutoff of 510 eV (around which the plane waves fade out), a 4×4 mesh of k-points shifted from Γ by 0.5 and 0.5 of a step, Gaussian smearing of 0.2 eV and a dipole correction. Each gas is one molecule in a box, at the same cutoff. Structures were converged on r²SCAN+rVV10's own forces, to 0.03 eV/Å unless a doubt says otherwise, by our optimiser, in which a learned potential only chooses the next point. Each energy is then a single point with a search for lower electronic states, magnetic ones included. The values in rev-vdW-DF2 and RPBE are such single points on r²SCAN+rVV10's structures, and not those methods' own minima or saddles. RPBE has no dispersion term, so can put a state that dispersion binds, as it does a large adsorbed molecule, far too high.", "search": "Paths were searched with the potential PET-MAD (PET-MAD-S 1.6, learned from r²SCAN without spin), with D3(BJ) added. From 1 choice of reacting atoms it relaxed 202 poses with the bonds half made, tried to climb from 14 of them to saddles, and drove the bonds from 20 other starts, and found 20 paths, repeats included. A second learned potential made 74 further searches for saddles. One of the lowest paths was then tried in DFT. A lower path, or another reaction altogether, may exist.", "zero_point_terms": "They are harmonic, from the vibrations of 16 atoms at and around the reacting bonds, with all the others held. Each is for r²SCAN+rVV10's own states, and needn't suit a method whose value is between others.", "warnings": "The optimiser's points go through the program's interface for dynamics, which can warn of a trajectory's energy whenever the search jumps to an unrelated structure. A real change of electronic state at a given structure shows against its single point, and is then listed as a doubt."}, "known_errors": ["This sort of step hasn't been checked against measurements. Where 17 of our saddles' energies from the gas were set against experiments, mostly for small molecules on silicon and metals, r²SCAN+rVV10 was off by 0.38 eV on average (70% of their mean size), and too low in 16. On the same structures the error was 0.30 eV (55%) in rev-vdW-DF2, 0.28 eV (51%) in RPBE.", "In 97 random steps of this kind, searched with one potential, a second search with twice the tries found a path more than 0.1 eV lower, or one with no barrier, in 16, where barriers averaged 0.9 eV. Three slower ones hadn't ended, and neither search can find a mechanism that wasn't among its routes.", "On our structures, mostly of non-metals, VASP's single points repeated 133 of r²SCAN+rVV10's barriers to 0.008 eV on average (1% of their mean size), and 159 reaction energies to 0.012 eV (1%). A finer k-mesh moved such values by under 0.01 eV on average (under 1%), and by 0.17 eV at most.", "Energies are electronic ones, extrapolated to no smearing, with no zero-point, thermal or entropy terms and no spin–orbit coupling. They hold for this slab and coverage, and the slab's size wasn't varied for this case."], "reacting_bonds": {"site_and_mechanism": "from neighbouring sites", "bonds_to_form": ["Al65–Cl74"], "bonds_free_to_break_or_stay": ["Al65–Cu55", "Al65–Cu56", "Al65–Cu60", "Cl74–Cu58", "Cl74–Cu59", "Cl74–Cu63"]}, "outcome": "No barrier was found along this path. DFT followed it downhill to the reacted state. It starts 0.00 eV above the surface before the step. That took a rough scan of the bonds' lengths out of a shallow minimum, which rose by no more than 0.04 eV. The path's largest rise is from the path's end to the products apart.", "values": [{"quantity": "barrier from the path's start to its end", "definition": "No saddle was found, in r²SCAN+rVV10. The other methods didn't test that.", "eV": {"r²SCAN+rVV10": 0.0}}, {"quantity": "largest rise", "definition": "Each method's own largest rise from one state to a later one, between the reactants and the products, among the states that it calculated. In r²SCAN+rVV10 it's from the path's end to the products apart.", "eV": {"r²SCAN+rVV10": 1.32, "rev-vdW-DF2": 0.97, "RPBE": 0.0}, "agreement": "The slab's 2 methods with dispersion span 0.35 eV, or 27% of r²SCAN+rVV10's value.", "zero_point_term_to_add_eV": {"r²SCAN+rVV10": -0.01}}, {"quantity": "reaction energy", "definition": "The energy of the products apart less that of the surface before the step. It's negative where the step releases energy. The surface after was relaxed from this path's end, and may not be in its lowest form.", "eV": {"r²SCAN+rVV10": 1.2, "rev-vdW-DF2": 0.79, "RPBE": -0.3}, "agreement": "The slab's 2 methods with dispersion agree on the sign, and span 0.41 eV, or 34% of r²SCAN+rVV10's value. RPBE, without dispersion, has the opposite sign to r²SCAN+rVV10.", "zero_point_term_to_add_eV": {"r²SCAN+rVV10": 0.01}}, {"quantity": "reaction energy before anything leaves", "definition": "The energy of the path's end less that of the surface before the step.", "eV": {"r²SCAN+rVV10": -0.12, "rev-vdW-DF2": -0.19, "RPBE": -0.21}, "agreement": "The slab's 2 methods with dispersion agree on the sign, and span 0.07 eV, or 58% of r²SCAN+rVV10's value. RPBE, without dispersion, has the same sign as r²SCAN+rVV10.", "zero_point_term_to_add_eV": {"r²SCAN+rVV10": 0.02}}, {"quantity": "desorption energy of what leaves", "definition": "The energy of the products apart less that of the path's end. It includes the surface's relaxation afterwards, and no barrier to it was searched for.", "eV": {"r²SCAN+rVV10": 1.32, "rev-vdW-DF2": 0.97, "RPBE": -0.08}, "agreement": "The slab's 2 methods with dispersion agree on the sign, and span 0.35 eV, or 27% of r²SCAN+rVV10's value. RPBE, without dispersion, has the opposite sign to r²SCAN+rVV10.", "zero_point_term_to_add_eV": {"r²SCAN+rVV10": -0.01}}], "notes": ["A separate search over sites and conformers found no product of this equation alone that lies more than 0.05 eV below this path's."], "states": {"about": "All of these are r²SCAN+rVV10's, unless a key names another method. An atom's number is its place in the cell, and a bonded neighbour is any atom within about 1.3 times the sum of the covalent radii, which at a saddle can be a mere contact. Energies count from the surface before the step, with any arriving gas far away. Where a molecule has no bound empty level, its LUMO is a state of its box. A d band's centre is taken from 10 eV below the Fermi level to 5 eV above. The dipole is the whole cell's, and is positive where its positive end is on top.", "in_order": [{"state": "the surface before the step", "is": "a minimum", "energy_eV": 0.0, "lengths_Å": {"Al65–Cl74": 4.46, "Al65–Cu55": 2.56, "Al65–Cu56": 2.56, "Al65–Cu60": 2.62, "Cl74–Cu58": 2.36, "Cl74–Cu59": 2.38, "Cl74–Cu63": 2.36}, "bonded_neighbours_Å": {"Cu55": "9 Cu at 2.48 to 2.52, Al65 2.56", "Cu56": "9 Cu at 2.49 to 2.52, Al65 2.56", "Cu58": "Cl74 2.36, 9 Cu at 2.48 to 2.61", "Cu59": "Cl74 2.38, 9 Cu at 2.48 to 2.61", "Cu60": "9 Cu at 2.48 to 2.55, Al65 2.62", "Cu63": "Cl74 2.36, 9 Cu at 2.48 to 2.61", "Al65": "C66 1.97, C70 1.97, Cu55 2.56, Cu56 2.56, Cu60 2.62", "Cl74": "Cu63 2.36, Cu58 2.36, Cu59 2.38"}, "bader_charges_e": {"Cu55": -0.3, "Cu56": -0.28, "Cu58": 0.14, "Cu59": 0.14, "Cu60": -0.07, "Cu63": 0.14, "Al65": 2.08, "Cl74": -0.56}, "work_function_eV": 4.77, "d_band_centres_from_the_fermi_level_eV": {"Cu55": -2.94, "Cu56": -2.95, "Cu58": -2.77, "Cu59": -2.76, "Cu60": -2.86, "Cu63": -2.77}, "dipole_e_Å": 0.09}, {"state": "the path's start", "is": "a minimum", "energy_eV": 0.0, "lengths_Å": {"Al65–Cl74": 4.46, "Al65–Cu55": 2.54, "Al65–Cu56": 2.56, "Al65–Cu60": 2.64, "Cl74–Cu58": 2.37, "Cl74–Cu59": 2.37, "Cl74–Cu63": 2.35}}, {"state": "the path's end", "is": "a minimum", "energy_eV": -0.12, "lengths_Å": {"Al65–Cl74": 2.28, "Al65–Cu55": 2.65, "Al65–Cu56": 3.51, "Al65–Cu60": 2.64, "Cl74–Cu58": 3.18, "Cl74–Cu59": 2.4, "Cl74–Cu63": 3.2}, "bonded_neighbours_Å": {"Cu55": "9 Cu at 2.50 to 2.55, Al65 2.65", "Cu56": "9 Cu at 2.50 to 2.52", "Cu58": "9 Cu at 2.49 to 2.55", "Cu59": "Cl74 2.40, 9 Cu at 2.52 to 2.55, Al65 2.79", "Cu60": "9 Cu at 2.50 to 2.54, Al65 2.64", "Cu63": "9 Cu at 2.49 to 2.55", "Al65": "C70 1.97, C66 1.97, Cl74 2.28, Cu60 2.64, Cu55 2.65, Cu59 2.79", "Cl74": "Al65 2.28, Cu59 2.40"}, "bader_charges_e": {"Cu55": -0.16, "Cu56": -0.02, "Cu58": 0.02, "Cu59": 0.07, "Cu60": -0.18, "Cu63": 0.01, "Al65": 2.26, "Cl74": -0.74}, "work_function_eV": 4.86, "dipole_e_Å": 0.04, "other_bonds_since_the_reactants": "Cu59–Al65 formed"}, {"state": "the surface after the step", "is": "a minimum", "bonded_neighbours_Å": {"Cu55": "9 Cu at 2.50 to 2.52", "Cu56": "9 Cu at 2.50 to 2.52", "Cu58": "9 Cu at 2.50 to 2.52", "Cu59": "9 Cu at 2.50 to 2.52", "Cu60": "9 Cu at 2.50 to 2.52", "Cu63": "9 Cu at 2.50 to 2.52"}, "bader_charges_e": {"Cu55": -0.03, "Cu56": -0.03, "Cu58": -0.03, "Cu59": -0.03, "Cu60": -0.03, "Cu63": -0.03}, "work_function_eV": 4.93, "dipole_e_Å": 0.0}, {"state": "the leaving gas", "is": "a molecule of AlC₂H₆Cl", "lengths_Å": {"Al65–Cl74": 2.11}, "bonded_neighbours_Å": {"Al65": "C66 1.94, C70 1.94, Cl74 2.11", "Cl74": "Al65 2.11"}, "bader_charges_e": {"Al65": 2.36, "Cl74": -0.85}, "homo_lumo_gap_eV": {"r²SCAN+rVV10": 5.82}}]}, "structures": {"about": "Positions in Å of the reacting groups and the atoms that hold them, with the vacuum along +z. The slab is periodic in its plane, so two bonded atoms may be printed a cell apart. The minima and saddles are r²SCAN+rVV10's.", "the path's start": "Cu55 5.01 1.46 12.13; Cu56 3.77 3.64 12.13; Cu58 8.80 -0.78 12.19; Cu59 7.49 1.48 12.20; Cu60 6.26 3.64 12.18; Cu63 10.11 1.49 12.19; Al65 4.89 2.81 14.28; C66 3.49 2.06 15.42; H67 3.90 1.22 15.99; H68 2.60 1.69 14.89; H69 3.15 2.81 16.15; C70 6.42 3.58 15.26; H71 6.90 2.78 15.83; H72 6.03 4.31 15.98; H73 7.20 4.08 14.68; Cl74 8.83 0.73 14.01", "the path's end": "Cu55 5.02 1.47 12.15; Cu56 3.76 3.64 12.14; Cu58 8.81 -0.74 12.13; Cu59 7.54 1.46 12.22; Cu60 6.27 3.64 12.15; Cu63 10.08 1.46 12.13; Al65 6.07 2.32 14.43; C66 4.66 1.18 15.20; H67 4.87 1.15 16.28; H68 4.66 0.15 14.84; H69 3.66 1.59 15.07; C70 6.43 4.10 15.21; H71 6.54 3.93 16.29; H72 5.60 4.80 15.07; H73 7.34 4.57 14.86; Cl74 8.03 1.15 14.55"}, "run_times": ["search for the lowest product with the learned potential PET-MAD and D3(BJ), 2 runs (74 atoms): 86 to 614 s each on 16 vCPUs (Intel Xeon).", "first guesses at the step's saddles with the learned potential PET-MAD and D3(BJ), 2 runs (74 atoms): 267 to 322 s each on 16 vCPUs (AMD EPYC).", "relaxations with a learned potential, and not DFT, 2 runs (64 to 74 atoms): 3 to 29 s each on one shared H100.", "checks of the proposed structures with the learned potential PET-MAD and D3(BJ), 2 runs (74 atoms): 18 to 69 s each on 8 vCPUs (AMD EPYC, Intel Xeon).", "r²SCAN+rVV10 relaxation in our DFT code, with the learned potential PET-MAD choosing the steps, 9 runs (64 to 74 atoms): 60 to 754 s each on 16 vCPUs (AMD EPYC, Intel Xeon).", "r²SCAN+rVV10 single point in our DFT code, with a search for lower electronic states, 11 runs (64 to 74 atoms): 388 to 1,913 s each on 16 vCPUs (AMD EPYC, Intel Xeon, Intel Xeon 6975P-C).", "r²SCAN+rVV10 relaxation of a molecule in our DFT code, with the learned potential PET-MAD choosing the steps, 3 runs (10 atoms): 19 to 36 s each on 8 vCPUs (AMD EPYC, Intel Xeon).", "r²SCAN+rVV10 single point of a molecule in our DFT code, with a search for lower electronic states, 3 runs (10 atoms): 20 to 47 s each on 8 vCPUs (AMD EPYC, Intel Xeon).", "search for the step's paths with the learned potential PET-MAD and D3(BJ) (74 atoms): 903 s on 16 vCPUs (Intel Xeon).", "searches for saddles and their ends with a learned potential, and not DFT, 2 runs (74 atoms): 12 to 36 s each on one shared H100.", "r²SCAN+rVV10 search for saddles and their ends in our DFT code, with the learned potential PET-MAD choosing the steps (74 atoms): 4,330 s on 16 vCPUs (Intel Xeon).", "rev-vdW-DF2 single point of a molecule in our DFT code, with a search for lower electronic states (10 atoms): 28 s on 8 vCPUs (AMD EPYC 9755).", "RPBE single point of a molecule in our DFT code, with a search for lower electronic states (10 atoms): 14 s on 8 vCPUs (AMD EPYC 9755).", "rev-vdW-DF2 single point in our DFT code, with a search for lower electronic states (74 atoms): 385 s on 16 vCPUs (AMD EPYC).", "RPBE single point in our DFT code, with a search for lower electronic states (74 atoms): 440 s on 16 vCPUs (Intel Xeon).", "rev-vdW-DF2 single points on 2 structures in our DFT code, with a search for lower electronic states (74 atoms): 947 s on 16 vCPUs (AMD EPYC).", "RPBE single points on 2 structures in our DFT code, with a search for lower electronic states (74 atoms): 604 s on 16 vCPUs (Intel Xeon).", "r²SCAN+rVV10 force constants by finite differences in our DFT code, 3 runs (64 to 74 atoms): 930 to 3,692 s each on 16 vCPUs (AMD EPYC).", "r²SCAN+rVV10 force constants by finite differences in our DFT code (10 atoms): 349 s on 8 vCPUs (AMD EPYC 9755)."]}